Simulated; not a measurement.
{"formula": "CsBaMnO4", "space_group": "Pnma", "property": "magnetic ground state among collinear orders", "method": {"name": "r²SCAN+U (U = 1.7 eV on Mn)", "program": "dft", "known_error": "On oxides and halides with a U in our tests, it told rightly whether a magnet has a net moment or is an antiferromagnet in 158 of 184, missed measured ordered moments by 0.3 μB on average, and gave an order to 10 of 11 that really have none. Its competing phases and elements may have used any of our builds. Put on one zero, their energies agreed within 0.13 meV per atom in nine of ten, but about one magnetic run in fifty ended in another state."}, "notes": ["The moments are spins alone, and a site's is that within a sphere whose radius is about 0.4 of its atom's shortest bond.", "A label such as O1 counts that element's sites, in the structure's order.", "In our tests on oxides, the gap in r²SCAN with a U missed measured ones by 0.5 eV on average, and was about as often too wide as too narrow."], "caution": "Some of these results are doubtful; see the notes after them.", "values": {"magnetic_order": "ferromagnetic", "kind_of_order_is_decided_in_this_method": false, "net_moment_μB_per_formula_unit": 2.0, "magnetisation_T": 0.18, "site_moments_μB": {"Mn": 1.54, "O1": 0.04, "O2": 0.04}, "list_of_orders": [{"order": "parallel spins", "energy_meV_per_magnetic_atom": 0}, {"order": "spins opposed in all of the Mn–Mn pairs at 5.01 Å, half at 5.31 Å and none at 5.95 Å", "energy_meV_per_magnetic_atom": 0.2}, {"order": "spins opposed in half of the Mn–Mn pairs at 5.01 Å, all at 5.31 Å and all at 5.95 Å", "energy_meV_per_magnetic_atom": 0.2}, {"order": "spins opposed in all of the Mn–Mn pairs at 5.01 Å, all at 5.31 Å and none at 5.95 Å", "energy_meV_per_magnetic_atom": 0.3}]}, "structure": {"cell": {"a": 8.113, "b": 5.946, "c": 10.507}, "sites": [["Cs", "4c", 0.1456, 0.25, 0.0837], ["Ba", "4c", 0.0014, 0.25, 0.6898], ["Mn", "4c", 0.2214, 0.25, 0.4129], ["O", "4c", 0.0138, 0.25, 0.4216], ["O", "4c", 0.2933, 0.25, 0.5648], ["O", "8d", 0.2177, 0.5134, 0.836]], "relaxed_in": "r²SCAN+U (U = 1.7 eV on Mn)", "starting_structure": "a guess, made by putting other elements into another crystal's structure, and relaxing or resizing it with learned potentials"}, "ground_state": {"method": "r²SCAN+U", "program": "dft", "energy_above_hull_meV_per_atom": 0}, "notes_on_the_results": {"notes": ["By their coarse meshes of k-points, the list's energies can be several meV off.", "The lowest orders that were compared lie within 1 meV per magnetic atom of each other, so in this method the crystal would order only below about 10 K, if at all, unless other pairs of spins couple more strongly.", "The magnetic order is undecided, since the lowest states are too close to rank with confidence. One of them has opposed spins and no net moment, and the values are for another.", "This is the lowest state found from 11 collinear starts. The list's distances and energies, per Mn, are from rougher runs with fewer k-points, on the structure relaxed from parallel spins. The gap depends on the order: in r²SCAN+U and on the same k-points, another state, with opposed spins and no net moment, has a gap that is 0.10 eV wider. In the rougher runs, an opposed order at +0.2 meV per Mn has a gap in r²SCAN+U that is 0.24 eV wider than parallel spins'. The list leaves out further states, from +0.4 up.", "The electrons with a U may settle in several states, and this is the lowest that a search found in this cell."]}}